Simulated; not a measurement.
{"formula": "K3SiSe3", "space_group": "C2/m", "property": "band gap under pressure", "method": {"name": "r²SCAN+rVV10, from cells of slightly less and more volume with the shape and atoms relaxed, at 0 K", "program": "dft", "known_error": "In our tests of r²SCAN on nine mostly stiff crystals without moments, the gap's dE/d ln V was on average 1.0 eV from the measured one and its dE/dP 7 meV per GPa, though a soft crystal's error per GPa can be many times that."}, "notes": ["The remaining notes are on the crystal's structure and ground state.", "The gap in r²SCAN+rVV10 is typically 20 to 30% too narrow, by our tests."], "caution": "The crystal's structure or ground state is in some doubt; see the notes after the results.", "structure": {"cell": {"a": 8.934, "b": 12.675, "c": 8.303, "beta": 116.54}, "sites": [["K", "4e", 0.25, 0.25, 0], ["K", "4h", 0, 0.1645, 0.5], ["K", "4i", 0.2846, 0, 0.3179], ["Si", "4i", 0.3871, 0, 0.852], ["Se", "4i", 0.1369, 0, 0.8672], ["Se", "8j", 0.0961, 0.3526, 0.297]], "relaxed_in": "r²SCAN+rVV10", "starting_structure": "a calculated one, made by putting other elements into a structure from the Materials Project or the Crystallography Open Database and relaxing it with the learned potential PET-OMat"}, "values": {"gap_slope_with_pressure_meV_per_GPa": 112, "gap_slope_with_log_volume_eV": -2.49, "least_direct_gap_slope_with_log_volume_eV": -2.05, "hydrostatic_bulk_modulus_GPa": 22.2}, "ground_state": {"method": "r²SCAN+rVV10", "program": "dft", "energy_above_hull_meV_per_atom": 0, "band_gap_eV": 3.19, "magnetic_order": "none"}, "notes_on_the_results": {"notes": ["With 2% less and more volume (steps of 0.02 in ln V), and the shape and atoms relaxed, the pressure changes by +0.46 and −0.42 GPa, which is a bulk modulus of 22.2 GPa. Each 1% of volume changes a by 0.31%, b by 0.40% and c by 0.35%, and the angles too.", "The r²SCAN+rVV10 gap changes by +48 meV when squeezed and by −52 meV when stretched, so dE/d ln V is −2.49 eV and dE/dP is 112.3 meV per GPa.", "The least direct gap changes by +41 meV when squeezed and by −41 meV when stretched, so its dE/d ln V is −2.05 eV and its dE/dP is 92.5 meV per GPa.", "The remaining notes are on the crystal's structure and ground state.", "Learned potentials relaxed some other structures of this formula and put them higher, and DFT didn't calculate them, so one may still be lower."]}, "run_times": {"this_property": ["r²SCAN+rVV10 relaxation in a fixed cell, 7 runs (14 atoms, 84 k-points): from 6 s (1 step) to 18 s (3 steps) on 16 vCPUs, summing to 83 s.", "r²SCAN+rVV10 single point with band energies, 3 runs (14 atoms, 3×3×3 k-mesh, bands at 37 k-points): 5 to 10 s each on 16 vCPUs, summing to 23 s.", "Together these used 28 vCPU-minutes."]}}